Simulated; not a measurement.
{"formula": "SrClF", "space_group": "P4/nmm", "property": "the elastic constants, and the bulk, shear and Young's moduli", "method": {"name": "small strains, starting from the crystal as relaxed in r²SCAN+D4", "program": "our DFT code", "run_in": "r²SCAN+D4", "as_run": ["Our DFT code strained the relaxed crystal, in r²SCAN+D4."], "in_general": "The cell is strained slightly along each independent direction, its atoms are relaxed, and the elastic constants are read from the stresses, in the ground state's own method and magnetic order. The moduli are Hill's means for a dense polycrystal at 0 K. They say how a perfect crystal gives at first, and nothing of when it yields or breaks. Our DFT code, VASP or ABINIT gives the forces and stresses, and our own scripts fit the constants to them. Outside our DFT code they also relax the atoms, and they correct VASP's stress for its cutoff."}, "notes": ["Our DFT code strained the relaxed crystal, in r²SCAN+D4."], "structure": {"origin_choice": 2, "cell": {"a": 4.113, "c": 6.96}, "sites": [["Sr", "2c", 0.25, 0.25, 0.2006], ["Cl", "2c", 0.25, 0.25, 0.6452], ["F", "2a", 0.75, 0.25, 0]], "relaxed_in": "r²SCAN+D4", "starting_structure": "a measured one from the Crystallography Open Database"}, "values": {"bulk_modulus_in_GPa": 56, "shear_modulus_in_GPa": 28, "Young's_modulus_in_GPa": 73}, "notes_on_the_results": {"notes": ["Elastic constants in GPa (atoms relaxed under strains of about 1%, x along a and y in the plane of a and b): C₁₁ = 96.4, C₁₂ = 29.5, C₁₃ = 42.8, C₃₃ = 78.0, C₄₄ = 30.5, C₆₆ = 32.6.", "A polycrystal, by Hill's mean: bulk modulus 55.6 GPa, shear modulus 28.4 GPa, Young's modulus 72.8 GPa, Poisson's ratio 0.28.", "A scan of these strained cells with the program dftd4 found no sharp step in D4."]}, "run_times": {"this_calculation": ["Our DFT code, r²SCAN+D4 relaxation in a fixed cell for the elastic constants, 5 runs (6 atoms, 150 k-points): from 5 s (1 step) to 10 s (4 steps) on 4 vCPUs (Intel Xeon), summing to 41 s.", "dftd4, D4 dispersion coefficients under strain (6 atoms): 1 s on 4 vCPUs (AMD EPYC).", "Together these used 2.8 vCPU-minutes."]}}